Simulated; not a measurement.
{"material": "amorphous Si₂₃Te₇₇", "family": "selector and phase-change alloys", "design": {"base": "Te", "second": "Si", "second_percent": 23, "third": null, "third_percent": 0, "fourth": null, "fourth_percent": 0}, "nominal_atomic_percent": {"Si": 23.0, "Te": 77.0}, "method": "A learned potential (a NEP) cooled 6 melts of about 100 atoms (starting temperature 1200 K) at 0.7 K/ps, under 0.3 GPa, and another, PET-MAD, annealed them. r²SCAN+rVV10 then relaxed each glass's atoms and volume at 0 K. The melts were cooled under a load, which was chosen to bring six trial glasses near their measured densities. So fast a quench leaves more disorder than a real glass has, and the composition may really crystallise or unmix. VASP then calculated the cells in r²SCAN+rVV10 at one k-point, without spin. A cell counts as relaxed if no force is over 0.15 eV/Å. A learned potential proposes how the ions follow a strain or a field, and directions in which it slides are pinned. That can leave one cell's modulus a fifth too high. The moduli are Voigt's averages, an upper bound. Neighbours are counted within 0.4 Å of the sum of their covalent radii but not across four-membered rings, and their means are over the atoms. The mean bond length averages each kind of bond's median. The formation energy is from the elements' crystals and molecules, whose runs had their own cutoff and k-meshes, with no correction. The electrons' responses are plain r²SCAN's. The spectrum is of independent electrons on a finer mesh, with the empty bands raised by HSE06's shift. Tauc's line is fitted where α is 100,000 to 400,000 per cm. The index is at 1550 nm, from that spectrum alone. The index leaves out the defects' absorption, below the Tauc gap or under 0.25 eV in r²SCAN. A nearly gapless cell's index can be a fifth from the others'.", "check_against_measurements": {"summary": "Against measurements on chalcogenide films and glasses, this method's mean error, and its root-mean-square error in a change, were: density 3% low and 4% (32 cases, and 1 with no value); Young's modulus 14% low and 20% (32 cases); index 7% high and 11% (18 cases); dielectric constant κ 4% high and 24% (8 cases, and 2 with no value); Tauc gap 22% low and 29% (27 cases). Over amorphous materials of all sorts, they were 1% high and 2% for 50 bond lengths, and 1% high and 13% for 53 coordination numbers. Between like materials the Tauc gap did no better than predicting no change. There were too few cases to judge dielectric constant κ. No formation energy or thermal conductivity was compared.", "properties": {"density": {"bar": "met", "least_change_taken_as_resolved": "10%"}, "Young's modulus": {"bar": "missed, with an error in a change of 20%, against a bar of 13% and 44% for predicting no change", "least_change_taken_as_resolved": "22%"}, "refractive index": {"bar": "missed, with an error in a change of 11%, against a bar of 3.5% and 22% for predicting no change", "least_change_taken_as_resolved": "13%"}, "mean bond length": {"bar": "missed, with an error in a change of 2.7% among films, against a bar of 2% and 22% for predicting no change", "least_change_taken_as_resolved": "4%"}, "mean coordination number": {"bar": "missed, with an error in a change of 13% (15% among films), against a bar of 10% and 69% for predicting no change", "least_change_taken_as_resolved": "17%"}}, "failed": {"Tauc gap, between like materials": "an error in a change of 29%, against a bar of 9% and 24% for predicting no change"}}, "remarks": ["Tauc's line is fitted to the cells' mean r²SCAN spectrum of independent electrons, raised by that much, where α is 100,000 to 400,000 cm⁻¹."], "density_g_per_cm3": {"mean": 4.783, "standard_error": 0.033, "cells": 6}, "youngs_modulus_gpa": {"mean": 16.85, "standard_error": 0.95, "cells": 6}, "refractive_index": {"mean": 3.307, "standard_error": 0.072, "cells": 4}, "static_dielectric_constant": {"mean": 16.881, "standard_error": 3.381, "cells": 3}, "tauc_gap_ev": {"mean": 0.998, "standard_error": 0.048, "cells": 4}, "mean_coordination": {"mean": 2.503, "standard_error": 0.014, "cells": 6}, "mean_bond_length_angstrom": {"mean": 2.607, "standard_error": 0.003, "cells": 6}, "formation_energy_ev_per_atom": {"mean": 0.046, "standard_error": 0.002, "cells": 6}, "reuss_lower_bound_on_youngs_modulus_gpa": 14.613, "neighbours": {"Si": {"Si": {"number": 0.333, "median_distance_angstrom": 2.352}, "Te": {"number": 3.674, "median_distance_angstrom": 2.534}}, "Te": {"Si": {"number": 1.097, "median_distance_angstrom": 2.534}, "Te": {"number": 0.957, "median_distance_angstrom": 2.802}}}, "spectrum": {"note": "Near and below the gap it includes the defect states that so fast a quench leaves.", "photon_energy_ev": [0.5, 1.0, 1.5, 2.0, 2.5, 3.0, 3.5, 4.0], "epsilon_2": [2.272, 1.083, 3.155, 7.6, 9.873, 9.959, 9.258, 8.534]}, "notes_on_the_results": {"remarks": ["Cell 3 gave no response to a field. Its gap in r²SCAN is under 0.25 eV, which is too narrow for a finite field.", "HSE06's highest filled and lowest empty levels at Γ, which may be a defect's, lie 1.07, 0.52, 0.18, 1.09 eV apart in the cells. It puts the six levels on each side of the gap 0.39 eV further apart, on average, than r²SCAN does.", "The cells' own indices are 3.169, 3.498, 3.315, 3.236, and those cells' mean density is 4.750 g/cm³."]}, "run_times": ["melt and quench on a learned NEP in LAMMPS, and an anneal on PET-MAD-S 1.6, 6 runs (100 atoms): 969 to 1,276 s each on 4 vCPUs (AMD EPYC).", "r²SCAN+rVV10 relaxation in VASP, 6 runs (100 atoms): 548 to 1,956 s each on 16 vCPUs (AMD EPYC, Intel Xeon).", "r²SCAN response to a field in VASP, 3 runs (100 atoms): 1,210 to 14,522 s each on 16 vCPUs (AMD EPYC, Intel Xeon).", "r²SCAN+rVV10 force constants in VASP, 3 runs (100 atoms): 489 to 636 s each on 16 vCPUs (AMD EPYC, Intel Xeon).", "r²SCAN+rVV10 elastic constants in VASP, 6 runs (100 atoms): 700 to 1,552 s each on 16 vCPUs (AMD EPYC, Intel Xeon).", "HSE06 levels in VASP, 4 runs (100 atoms): 135 to 230 s each on 16 vCPUs (AMD EPYC, Intel Xeon).", "r²SCAN optical spectrum in VASP, 4 runs (100 atoms): 522 to 887 s each on 16 vCPUs (AMD EPYC).", "r²SCAN response to a field in VASP, with no result: 117 s on 16 vCPUs (AMD EPYC)."]}